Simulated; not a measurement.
{"formula": "ScNi4Ge2", "space_group": "P4_2/mnm", "property": "Bader charges", "method": {"name": "r²SCAN, with Bader's analysis of the density", "program": "our DFT code", "known_error": "In our tests on over 100 crystals, our DFT code's and VASP's mean charges of an element differed by 0.01 e in the median, and by about 0.3 e at most, in perchlorates, where our DFT code's match a calculation with all the electrons."}, "notes": ["A Bader charge is not an oxidation state: in a salt it's usually smaller, and in an alloy it also counts how the atoms share the space.", "Our own script averages the atoms' charges, and gives any maximum of the density on a bond between two like atoms of a non-metal or metalloid to those atoms.", "Electrons between the atoms, as in an electride, count as an atom's unless the density has a maximum there."], "values": {"mean_charges_e": {"Sc": 1.62, "Ni": -0.22, "Ge": -0.36}, "mean_basin_volumes_Å3": {"Sc": 11.0, "Ni": 12.3, "Ge": 16.0}}, "structure": {"cell": {"a": 7.046, "c": 3.72}, "sites": [["Sc", "2a", 0, 0, 0], ["Ni", "8i", 0.1547, 0.5886, 0], ["Ge", "4f", 0.2817, 0.2817, 0]], "relaxed_in": "r²SCAN", "starting_structure": "a calculated one, made by putting other elements into a structure from the Materials Project or the Crystallography Open Database and relaxing it with the learned potential PET-OMat"}, "ground_state": {"method": "r²SCAN", "program": "our DFT code", "energy_above_hull_meV_per_atom": 24, "magnetic_order": "none"}, "run_times": {"this_property": ["Our DFT code, r²SCAN single point with Bader charges (14 atoms, 450 k-points): 72 s on 4 vCPUs (Intel Xeon)."]}}